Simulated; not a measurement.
{"formula": "ZnSn2F6", "space_group": "P2_1/c", "property": "phonon spectrum", "method": {"name": "harmonic phonons by finite displacements in r²SCAN", "program": "The DFT code for the forces and phonopy 4.13 for the interpolation, with our own scripts for the force constants and sums", "known_error": "In our tests of r²SCAN on insulators without moments, the highest optical frequency at Γ, without any longitudinal shift, was typically 1.3% from the measured one (91 crystals) and the entropy at 298 K 1.2% (62), with nine in ten within about 6 and 4%, but one soft polar mode was 30% too low."}, "notes": ["The force constants are from frozen waves at 8 distinct wavevectors, on a superlattice that is at least 11 Å across.", "The LO–TO splitting is from Born charges and ε∞ found by perturbation theory with r²SCAN.", "The optical frequencies at Γ are without the shift of the longitudinal modes.", "The sums over the modes are given whether or not the crystal survives to each temperature, and leave out anharmonicity and thermal expansion.", "An instability between the calculated wavevectors could be missed, as could a weak one to a uniform strain.", "The Debye temperature is that of a Debye spectrum with the same mean frequency, and can lie far from the usual one, which rests on the sound waves.", "Wavevectors q are in the reciprocal axes of the conventional cell.", "The values leave out spin–orbit coupling.", "The remaining notes are on the crystal's structure and ground state.", "The gap of a halide in r²SCAN is typically 25 to 35% too narrow, by our tests."], "caution": "Some of these results are doubtful; see the notes after them.", "values": {"has_imaginary_modes": false, "highest_frequency_cm-1": 487, "optical_frequencies_at_gamma_cm-1": [33, 43, 51, 60, 61, 66, 78, 79, 79, 83, 94, 102, 105, 114, 116, 126, 132, 143, 146, 156, 159, 169, 172, 186, 189, 194, 213, 247, 253, 256, 293, 296, 306, 311, 321, 322, 331, 343, 351, 354, 362, 363, 381, 382, 386, 393, 437, 446, 447, 469, 477], "highest_longitudinal_frequency_at_gamma_cm-1": 487, "frequencies_at_zone_boundary_cm-1": {"q = (0, 1/2, 1/2)": [19, 19, 27, 27, 53, 53, 57, 57, 66, 66, 77, 77, 96, 96, 107, 107, 108, 108, 129, 129, 147, 147, 152, 152, 171, 171, 191, 191, 201, 201, 251, 251, 274, 274, 300, 300, 314, 314, 328, 328, 361, 361, 372, 372, 378, 378, 388, 388, 409, 409, 470, 470, 477, 477], "q = (0, 1/2, 0)": [23, 23, 32, 32, 47, 47, 57, 57, 66, 66, 79, 79, 97, 97, 104, 104, 115, 115, 131, 131, 144, 144, 151, 151, 178, 178, 186, 186, 204, 204, 251, 251, 272, 272, 303, 303, 311, 311, 340, 340, 351, 351, 367, 367, 375, 375, 382, 382, 434, 434, 461, 461, 474, 474], "q = (0, 0, 1/2)": [24, 24, 34, 34, 42, 42, 54, 54, 72, 72, 81, 81, 92, 92, 101, 101, 113, 113, 127, 127, 142, 142, 155, 155, 176, 176, 191, 191, 207, 207, 252, 252, 270, 270, 295, 295, 324, 324, 333, 333, 357, 357, 359, 359, 379, 379, 385, 385, 417, 417, 466, 466, 481, 481], "q = (1/2, 0, 0)": [31, 36, 37, 38, 44, 53, 62, 62, 62, 63, 80, 82, 96, 107, 107, 117, 120, 124, 131, 134, 136, 147, 155, 156, 163, 165, 173, 178, 206, 220, 245, 247, 283, 288, 300, 303, 312, 314, 322, 333, 337, 346, 354, 356, 375, 386, 401, 406, 421, 441, 448, 448, 470, 478], "q = (1/2, 1/2, 0)": [32, 32, 48, 48, 53, 53, 61, 61, 62, 62, 76, 76, 105, 105, 115, 115, 118, 118, 126, 126, 146, 146, 156, 156, 165, 165, 172, 172, 205, 205, 262, 262, 270, 270, 301, 301, 318, 318, 333, 333, 346, 346, 360, 360, 372, 372, 402, 402, 423, 423, 456, 456, 474, 474], "q = (1/2, 1/2, 1/2)": [34, 34, 40, 40, 41, 41, 64, 64, 68, 68, 78, 78, 107, 107, 111, 111, 118, 118, 128, 128, 137, 137, 163, 163, 165, 165, 168, 168, 215, 215, 250, 250, 279, 279, 313, 313, 322, 322, 330, 330, 347, 347, 353, 353, 378, 378, 400, 400, 418, 418, 460, 460, 474, 474], "q = (1/2, 0, 1/2)": [34, 34, 41, 41, 46, 46, 59, 59, 66, 66, 78, 78, 102, 102, 108, 108, 126, 126, 133, 133, 139, 139, 159, 159, 167, 167, 173, 173, 208, 208, 262, 262, 271, 271, 299, 299, 315, 315, 336, 336, 350, 350, 366, 366, 369, 369, 399, 399, 426, 426, 454, 454, 476, 476]}, "dispersion_cm-1": {"(ζ, 0, 0)": {"ζ = 0": [0, 0, 0, 33, 43, 51, 60, 61, 67, 78, 79, 81, 83, 94, 102, 106, 114, 116, 126, 132, 143, 146, 156, 159, 169, 177, 189, 194, 211, 213, 247, 253, 256, 296, 300, 306, 311, 321, 322, 331, 343, 351, 355, 362, 363, 381, 383, 393, 431, 446, 447, 469, 477, 483], "ζ = 1/4*": [23, 29, 39, 39, 47, 48, 57, 61, 61, 72, 72, 80, 96, 96, 104, 108, 115, 121, 134, 138, 140, 146, 150, 164, 169, 169, 181, 186, 209, 209, 247, 255, 267, 292, 298, 301, 304, 319, 330, 331, 347, 350, 350, 371, 372, 380, 392, 393, 422, 433, 457, 462, 473, 480], "ζ = 1/2": [31, 36, 37, 38, 44, 53, 62, 62, 62, 63, 80, 82, 96, 107, 107, 117, 120, 124, 131, 134, 136, 147, 155, 156, 163, 165, 173, 178, 206, 220, 245, 247, 283, 288, 300, 303, 312, 314, 322, 333, 337, 346, 354, 356, 375, 386, 401, 406, 421, 441, 448, 448, 470, 478]}, "(0, ζ, 0)": {"ζ = 0": [0, 0, 0, 40, 43, 56, 60, 61, 66, 78, 79, 79, 83, 94, 102, 105, 116, 120, 127, 132, 146, 148, 156, 159, 172, 172, 186, 189, 194, 213, 247, 253, 256, 293, 296, 306, 311, 322, 326, 338, 351, 354, 362, 363, 368, 382, 384, 385, 432, 437, 446, 469, 474, 477], "ζ = 1/4*": [12, 18, 21, 36, 43, 56, 58, 61, 62, 71, 78, 82, 90, 95, 101, 108, 113, 120, 128, 132, 144, 146, 153, 156, 174, 175, 185, 191, 195, 211, 248, 254, 259, 287, 298, 305, 309, 318, 331, 339, 351, 356, 363, 365, 369, 380, 383, 384, 432, 436, 451, 468, 473, 476], "ζ = 1/2": [23, 23, 32, 32, 47, 47, 57, 57, 66, 66, 79, 79, 97, 97, 104, 104, 115, 115, 131, 131, 144, 144, 151, 151, 178, 178, 186, 186, 204, 204, 251, 251, 272, 272, 303, 303, 311, 311, 340, 340, 351, 351, 367, 367, 375, 375, 382, 382, 434, 434, 461, 461, 474, 474]}, "(0, 0, ζ)": {"ζ = 0": [0, 0, 0, 33, 43, 51, 60, 61, 69, 78, 79, 80, 83, 94, 102, 106, 114, 116, 126, 133, 143, 146, 156, 160, 169, 181, 189, 190, 194, 213, 247, 253, 256, 296, 302, 306, 311, 321, 327, 331, 343, 351, 362, 363, 375, 381, 382, 393, 414, 446, 447, 469, 477, 484], "ζ = 1/4*": [9, 18, 21, 33, 42, 50, 57, 59, 70, 74, 79, 81, 84, 96, 101, 104, 113, 115, 127, 130, 138, 151, 152, 158, 172, 179, 190, 193, 198, 212, 249, 255, 257, 290, 296, 298, 316, 329, 330, 331, 349, 352, 362, 362, 378, 380, 381, 391, 414, 429, 460, 468, 478, 483], "ζ = 1/2": [24, 24, 34, 34, 42, 42, 54, 54, 72, 72, 81, 81, 92, 92, 101, 101, 113, 113, 127, 127, 142, 142, 155, 155, 176, 176, 191, 191, 207, 207, 252, 252, 270, 270, 295, 295, 324, 324, 333, 333, 357, 357, 359, 359, 379, 379, 385, 385, 417, 417, 466, 466, 481, 481]}}, "density_of_states": {"bin_width_cm-1": 25, "percent_of_modes": [2, 8, 9, 6, 9, 8, 7, 4, 4, 1, 4, 3, 6, 6, 6, 6, 2, 2, 6, 2]}, "mean_frequency_cm-1": 220, "mean_frequency_by_element_cm-1": {"Zn": 188, "Sn": 114, "F": 261}, "debye_temperature_of_the_mean_frequency_K": 422, "widest_gap_cm-1": 23, "branch_groups": [{"branches": 30, "range_cm-1": [0, 222], "kinetic_energy_percent": {"F": 52, "Sn": 34, "Zn": 14}}, {"branches": 24, "range_cm-1": [245, 487], "kinetic_energy_percent": {"F": 85}}], "zero_point_energy_meV_per_atom": 40.9, "vibrational_free_energy_meV_per_atom": {"50 K": 40, "100 K": 35, "200 K": 17, "298 K": -12, "600 K": -139, "1000 K": -367}, "vibrational_entropy_J_per_K_mol_atoms": {"50 K": 5.2, "100 K": 12.1, "200 K": 23.5, "298 K": 31.8, "600 K": 48.2, "1000 K": 60.6}, "isochoric_heat_capacity_J_per_K_mol_atoms": {"50 K": 7.2, "100 K": 13.0, "200 K": 19.6, "298 K": 22.1, "600 K": 24.2, "1000 K": 24.7}, "isochoric_specific_heat_at_298_K_J_per_g_K": 0.478, "mean_on_site_force_constant_N_per_m": {"Zn": 182, "Sn": 185, "F": 95}, "rms_displacement_along_one_axis_at_298_K_Å": null, "rms_displacement_along_one_axis_at_0_K_Å": null, "rms_displacement_by_axis_at_298_K_Å": null}, "structure": {"cell": {"a": 5.561, "b": 7.785, "c": 9.165, "beta": 124.12}, "sites": [["Zn", "2a", 0, 0, 0], ["Sn", "4e", 0.2749, 0.1281, 0.7435], ["F", "4e", 0.1853, 0.11, 0.2384], ["F", "4e", 0.2889, 0.6965, 0.6062], ["F", "4e", 0.2969, 0.1322, 0.9807]], "relaxed_in": "r²SCAN", "starting_structure": "a calculated one from the Alexandria database"}, "ground_state": {"method": "r²SCAN", "program": "dft", "energy_above_hull_meV_per_atom": 22, "magnetic_order": "none"}, "notes_on_the_results": {"notes": ["No mode is imaginary at the wavevectors that were calculated. Between them the interpolation dips to 6i cm⁻¹ in a few modes, which is probably its own error. Calculated directly at q = (1/8, 1/8, −1/4), where it gave 5i, the lowest mode is 11 cm⁻¹.", "The zone's boundary is listed only where a wave doubles the cell. The softest mode there has 54% of its kinetic energy on Sn, 27% on F and 20% on Zn.", "The displacements are unsettled and may be far off, and the sums at 50 to 200 K are less sure than the rest, since they rest on the longest waves, which the interpolation makes too soft.", "The dispersion's lines are in the reciprocal axes of the conventional cell, and run from Γ up to the wave that doubles the primitive cell. A point with * is interpolated, which is least sure for the lowest branches, and can make a real mode imaginary. At ζ = 0 the longitudinal modes have their shift for that direction. Here the interpolation may well make the lowest modes too soft."]}, "run_times": {"this_property": ["r²SCAN single point, 32 runs (18 atoms): from 14 s (32 k-points) to 29 s (72 k-points) on 4 vCPUs (AMD EPYC), summing to 9.7 min.", "r²SCAN single point, 128 runs: from 11 s (36 atoms, 16 k-points) to 2.9 min (144 atoms, 9 k-points) on 16 vCPUs, summing to 75 min.", "r²SCAN DFPT permittivity and Born charges with their ground state (18 atoms, 36 k-points, further k-points of its own for the field's response): 15 s on 16 vCPUs (AMD EPYC).", "phonopy, phonon spectrum and thermal properties from given force constants (18 atoms): 5 s on 4 vCPUs (AMD EPYC).", "phonopy, phonon density of states from given force constants (18 atoms): 2 s on 4 vCPUs (AMD EPYC).", "phonopy, phonon dispersion from given force constants (18 atoms): 1 s on 4 vCPUs (AMD EPYC).", "Together these used 21 vCPU-hours."]}}